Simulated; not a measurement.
{"formula": "CeYH2Br4", "space_group": "P-6m2", "property": "relaxed structure and formation energy", "method": {"name": "r²SCAN+rVV10", "program": "dft", "known_error": "On layered crystals in our tests, it missed measured formation enthalpies by 0.08 eV per atom and volumes by 1.9% on average. Its competing phases and elements may have used any of our builds. Put on one zero, their energies agreed within 0.13 meV per atom in nine of ten, but about one magnetic run in fifty ended in another state."}, "notes": ["A learned potential took the relaxation's first steps, and DFT finished it. No distortion of lower symmetry was looked for, except any that an order of spins or orbitals brings, so the crystal may be unstable against one.", "The hull is built from a list of measured and predicted phases of these elements, in the same method. Most of those were relaxed by a learned potential and then loosely by DFT, which in a few left the potential's cell as it was.", "In our tests the cohesive energies of 22 transition metals missed by 0.4 eV per atom on average, and a compound carries its elements' errors in proportion.", "The formation energy leaves out zero-point energy, which matters with so much hydrogen.", "A label such as H1 counts that element's sites, in the structure's order.", "Our list of phases has no other structure of this formula, so none was compared.", "r²SCAN leaves the 4f electron of trivalent Ce at the Fermi level, which can make an insulator a metal. A partly filled 4f shell has several states in r²SCAN, and a calculation can end in one that is up to 0.1 eV per atom above the lowest.", "Its gap is called direct or indirect in the zone of the magnetic cell, which is 4 times as large as the crystal's primitive cell and folds its bands.", "r²SCAN+rVV10 can choose the wrong magnetic order, or give one to a crystal that really has none.", "The moment on Ce is the spin alone, without the orbital moment, which opposes the spin and is usually larger."], "caution": "Some of these results are doubtful; see the notes after them.", "values": {"formation_energy_eV_per_atom": -1.738, "energy_above_hull_meV_per_atom": 12, "cohesive_energy_eV_per_atom": 4.15, "band_gap_eV": 0.93, "gap_is_direct": true, "least_direct_gap_eV": 0.93, "density_g_per_cm3": 4.9, "volume_Å3_per_atom": 23.31, "magnetic_order": "antiferromagnetic", "kind_of_order_is_decided_in_this_method": false, "net_moment_μB_per_formula_unit": 0.0, "dimensions_of_bonding": 2, "is_polar": false, "nearest_neighbours_Å": {"Ce–H": 2.27, "Y–H": 2.27, "Y–Br": 2.94, "Ce–Br": 3.01}, "neighbours": {"Ce": "3 H at 2.27 Å and 6 Br at 3.01 Å", "Y": "3 H at 2.27 Å and 6 Br at 2.94 Å", "H1": "3 Ce at 2.27 Å", "H2": "3 Y at 2.27 Å", "Br1": "3 Y at 2.94 Å", "Br2": "3 Ce at 3.01 Å"}, "shortest_distances_of_other_pairs_Å": {"Ce–Ce": 3.92, "Y–Y": 3.92}, "lowest_mixture_of_other_formulas": [{"formula": "CeHBr2", "space_group": "P6_3/mmc", "share_of_atoms": 0.5, "formation_energy_eV_per_atom": -1.742, "structure_is_by_analogy": true}, {"formula": "YHBr2", "space_group": "P6_3/mmc", "share_of_atoms": 0.5, "formation_energy_eV_per_atom": -1.758, "structure_is_by_analogy": true}], "energy_above_that_mixture_meV_per_atom": 12}, "structure": {"cell": {"a": 3.924, "c": 13.985}, "sites": [["Ce", "1a", 0, 0, 0], ["Y", "1b", 0, 0, 0.5], ["H", "1c", "1/3", "2/3", 0], ["H", "1f", "2/3", "1/3", 0.5], ["Br", "2h", "1/3", "2/3", 0.3658], ["Br", "2i", "2/3", "1/3", 0.1418]], "relaxed_in": "r²SCAN+rVV10", "before_relaxation": {"source": "a calculated one from the Open Quantum Materials Database", "space_group": "P-6m2", "cell": {"a": 3.969, "c": 14.94}, "sites": [["Ce", "1a", 0, 0, 0], ["Y", "1b", 0, 0, 0.5], ["H", "1c", "1/3", "2/3", 0], ["H", "1f", "2/3", "1/3", 0.5], ["Br", "2h", "1/3", "2/3", 0.374], ["Br", "2i", "2/3", "1/3", 0.1346]]}}, "notes_on_the_results": {"notes": ["Through its 3 H and 6 Br, Ce shares faces with 6 Ce. Through its 3 H and 6 Br, Y shares faces with 6 Y.", "The strongest bonds, judged by their lengths, form layers, and the shortest contact between those is Br–Br at 3.87 Å.", "The formation energy is relative to fcc Ce, hcp Y (ferromagnetic in r²SCAN+rVV10, unlike the real metal; the moments lower that metal by about 40 meV per Y atom), H₂ molecules and solid Br₂.", "The magnetic order is undecided, since the states that were compared may fill their orbitals differently.", "Beside the open 4f shell of trivalent Ce, the gap in r²SCAN+rVV10 usually opens at the 4f levels, and one of this size was typically a third of HSE06's in our tests."]}, "run_times": {"relaxation_and_ground_state": ["The learned potential PET-MAD, first guess at the structure, which DFT may not use (8 atoms): 13 s on 4 vCPUs (Intel Xeon).", "r²SCAN+rVV10 single point, 5 runs (spin-polarised): from 16 s (8 atoms, 98 k-points, light settings) to 1.7 min (8 atoms, 400 k-points) on 4 vCPUs, summing to 3.0 min.", "r²SCAN+rVV10 single point, 5 runs (spin-polarised): from 33 s (16 atoms, 48 k-points, light settings) to 3.5 min (32 atoms, 60 k-points) on 16 vCPUs, summing to 7.0 min.", "r²SCAN+rVV10 relaxation, 8 runs (spin-polarised): from 83 s (8 atoms, 128 k-points, 9 steps) to 8.7 min (32 atoms, 144 k-points, 2 steps) on 16 vCPUs, summing to 32 min.", "r²SCAN+rVV10 relaxation, 2 runs (32 atoms, spin-polarised): 4.9 min (60 k-points, 2 steps) and 6.5 min (32 k-points, 6 steps) on 32 vCPUs.", "r²SCAN+rVV10 single point (8 atoms, 98 k-points, light settings): 3 s on 4 vCPUs (AMD EPYC).", "r²SCAN+rVV10 single point with band energies, 2 runs (32 atoms, 144 k-points, spin-polarised): 6.5 min (bands at 62 k-points) and 12 min (bands at 34 k-points) on 16 vCPUs (Intel Xeon).", "Together these used 21 vCPU-hours."]}}